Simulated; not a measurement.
{"formula": "Au2Ga3", "space_group": "P-3m1", "property": "relaxed structure and formation energy", "method": {"name": "r²SCAN", "program": "our DFT code", "known_error": "On alloys and other crystals with few anions or none in our tests, it missed measured formation enthalpies by 0.05 eV per atom and volumes by 1.5% on average. Its competing phases and elements may have used any of our builds. Put on one zero, their energies agreed within 0.13 meV per atom in nine of ten, but about one magnetic run in fifty ended in another state."}, "notes": ["A learned potential took the relaxation's first steps, and DFT finished it. No distortion of lower symmetry was looked for, except any that an order of spins or orbitals brings, so the crystal may be unstable against one.", "The values with spin–orbit coupling rest on a further run, with no atom moved. All the others leave it out. In our tests on six compounds, our DFT code and VASP differed by 0.01 eV per atom on average in the coupling's effect on the formation energy.", "The hull is built from a list of measured and predicted phases of these elements, in the same method. Most of those were relaxed by a learned potential and then loosely by DFT, which in a few left the potential's cell as it was.", "In our tests the cohesive energies of 22 transition metals missed by 0.4 eV per atom on average, and a compound carries its elements' errors in proportion.", "The states at the Fermi level are averaged over about 0.1 eV.", "A label such as Ga1 counts that element's sites, in the structure's order.", "The formation energy is relative to fcc Au and α-Ga.", "Our list of phases has no other structure of this formula, so none was compared."], "values": {"formation_energy_eV_per_atom": -0.132, "energy_above_hull_meV_per_atom": 90, "cohesive_energy_eV_per_atom": 3.2, "band_gap_eV": 0.0, "states_at_fermi_level_per_eV_per_atom": 0.33, "unenhanced_sommerfeld_coefficient_mJ_per_K2_per_mol_of_atoms": 0.79, "density_g_per_cm3": 10.56, "volume_Å3_per_atom": 18.96, "magnetic_order": "none", "formation_energy_with_spin_orbit_eV_per_atom": -0.15, "band_gap_with_spin_orbit_eV": 0.0, "states_at_fermi_level_with_spin_orbit_per_eV_per_atom": 0.33, "dimensions_of_bonding": 3, "is_polar": false, "nearest_neighbours_Å": {"Au–Ga": 2.6}, "neighbours": {"Au": "8 Ga (7 at 2.60 to 2.76 and 1 at 3.38 Å)", "Ga1": "6 Au at 2.76 Å and 6 Ga at 3.24 Å", "Ga2": "5 Au (3 at 2.60, 1 at 2.67 and 1 at 3.38 Å) and 6 Ga (3 at 3.06 and 3 at 3.24 Å)"}, "shortest_distances_of_other_pairs_Å": {"Au–Au": 3.52}, "lowest_mixture_of_other_formulas": [{"formula": "AuGa2", "space_group": "Fm-3m", "share_of_atoms": 0.6, "formation_energy_eV_per_atom": -0.225, "structure_is_from": "the Materials Project"}, {"formula": "AuGa", "space_group": "Pnma", "share_of_atoms": 0.4, "formation_energy_eV_per_atom": -0.219, "structure_is_from": "the Materials Project"}], "energy_above_that_mixture_meV_per_atom": 90}, "structure": {"cell": {"a": 4.254, "c": 6.05}, "sites": [["Au", "2d", "1/3", "2/3", 0.2089], ["Ga", "1a", 0, 0, 0], ["Ga", "2d", "1/3", "2/3", 0.6509]], "relaxed_in": "r²SCAN", "before_relaxation": {"source": "a calculated one from the Alexandria database", "space_group": "P-3m1", "cell": {"a": 4.321, "c": 6.124}, "sites": [["Au", "2d", "1/3", "2/3", 0.2052], ["Ga", "1a", 0, 0, 0], ["Ga", "2d", "1/3", "2/3", 0.6507]]}}, "notes_on_the_results": {"notes": ["No lower state came from starting with parallel spins."]}, "run_times": {"relaxation_and_ground_state": ["The learned potential PET-MAD, first guess at the structure, which DFT may not use (5 atoms): 15 s on 4 vCPUs (AMD EPYC).", "Our DFT code, r²SCAN single point, 5 runs (5 atoms): from 7 s (108 k-points, spin-polarised) to 13 s (1,176 k-points) on 4 vCPUs (AMD EPYC), summing to 47 s.", "Our DFT code, r²SCAN relaxation (5 atoms, 525 k-points, 8 steps): 15 s on 4 vCPUs (AMD EPYC).", "Our DFT code, r²SCAN relaxation (5 atoms, 1,176 k-points, 5 steps): 9 s on 16 vCPUs (AMD EPYC).", "Our DFT code, r²SCAN single point with band energies (5 atoms, 486 k-points, bands at 284 k-points): 12 s on 4 vCPUs (AMD EPYC).", "Our DFT code, r²SCAN single point with density of states (5 atoms, 240 k-points, 1,920-point k-mesh for the density of states): 13 s on 4 vCPUs (AMD EPYC).", "Our DFT code, r²SCAN+SOC single point with density of states (5 atoms, 240 k-points, 1,920-point k-mesh for the density of states): 10 s on 16 vCPUs (AMD EPYC).", "Together these used 12 vCPU-minutes."]}}